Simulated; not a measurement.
{"formula": "LaNi2Ga5", "space_group": "Immm", "property": "Bader charges", "method": {"name": "r²SCAN, with Bader's analysis of the density", "program": "our DFT code", "known_error": "In our tests on over 100 crystals, our DFT code's and VASP's mean charges of an element differed by 0.01 e in the median, and by about 0.3 e at most, in perchlorates, where our DFT code's match a calculation with all the electrons."}, "notes": ["Sites are numbered by element in the order of the structure's list, and are given only where an element's atoms differ by 0.05 e or more.", "A Bader charge is not an oxidation state: in a salt it's usually smaller, and in an alloy it also counts how the atoms share the space.", "Our own script averages the atoms' charges, and gives any maximum of the density on a bond between two like atoms of a non-metal or metalloid to those atoms.", "Electrons between the atoms, as in an electride, count as an atom's unless the density has a maximum there."], "values": {"mean_charges_e": {"La": 1.52, "Ni": -0.7, "Ga": -0.02}, "charges_of_unlike_sites_e": {"Ga1": 0.03, "Ga2": -0.03}, "mean_basin_volumes_Å3": {"La": 22.2, "Ni": 14.9, "Ga": 16.5}}, "structure": {"cell": {"a": 4.021, "b": 6.897, "c": 9.697}, "sites": [["La", "2a", 0, 0, 0], ["Ni", "4j", 0.5, 0, 0.2662], ["Ga", "2d", 0.5, 0, 0.5], ["Ga", "8l", 0, 0.1916, 0.3423]], "relaxed_in": "r²SCAN", "starting_structure": "a calculated one, made by putting other elements into a structure from the Materials Project or the Crystallography Open Database and relaxing it with the learned potential PET-OMat"}, "ground_state": {"method": "r²SCAN", "program": "our DFT code", "energy_above_hull_meV_per_atom": 7, "magnetic_order": "none"}, "run_times": {"this_property": ["Our DFT code, r²SCAN single point with Bader charges (8 atoms, 675 k-points): 43 s on 4 vCPUs (AMD EPYC)."]}}